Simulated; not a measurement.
{"formula": "ZrNiRu2B", "space_group": "P4/mmm", "property": "plasma frequency and Fermi velocity", "method": {"name": "r²SCAN", "program": "The DFT code and BoltzTraP2 26.3.1", "known_error": "In our tests on 28 metals, its plasma frequencies missed the measured ones by 13% in the median and were mostly too high, most of all in the magnets Fe and FeSn, at 1.7 and 2.6 times the measured."}, "notes": ["BoltzTraP2 interpolated the bands from 273 irreducible k-points. The sums over the Fermi surface are at 300 K, without spin–orbit coupling. The plasma frequency is Drude's, unscreened. All electrons are taken to have one mean free path λ, which isn't calculated. Correlations that make electrons heavier are left out.", "These are the figures of the magnetic order that is given, and can change much with that order."], "caution": "The crystal's structure or ground state is in some doubt; see the notes after the results.", "structure": {"cell": {"a": 4.136, "c": 3.844}, "sites": [["Zr", "1a", 0, 0, 0], ["Ni", "1c", 0.5, 0.5, 0], ["Ru", "2e", 0, 0.5, 0.5], ["B", "1d", 0.5, 0.5, 0.5]], "relaxed_in": "r²SCAN", "starting_structure": "a calculated one from the Alexandria database"}, "values": {"plasma_frequency_eV": 3.14, "rms_fermi_velocity_1e5_m_per_s": 4.52, "resistivity_times_mean_free_path_1e-16_ohm_m2": 24.6, "lowest_plasma_frequency_eV": 2.18, "highest_plasma_frequency_eV": 3.53, "resistivity_times_mean_free_path_along_best_axis_1e-16_ohm_m2": 19.6, "resistivity_times_mean_free_path_along_worst_axis_1e-16_ohm_m2": 50.1, "spin_polarisation_of_current_percent": -52}, "ground_state": {"method": "r²SCAN", "program": "dft", "energy_above_hull_meV_per_atom": 25, "magnetic_order": "ferromagnetic"}, "notes_on_the_results": {"notes": ["The plasma frequency is 3.53 eV in the ab plane and 2.18 along c, with a root mean square of 3.14.", "The resistivity times λ is 19.6 × 10⁻¹⁶ Ω m² in the ab plane and 50.1 along c, with a harmonic mean of 24.6.", "The mean plasma frequency is 1.54 eV for the majority spin and 2.74 eV for the minority spin, which add in squares. In these sums the two spins have 0.04 and 0.21 states per eV and atom, with root-mean-square velocities of 5.78 and 4.26 × 10⁵ m/s. With one relaxation time, the current's spin polarisation is 52%, in favour of the minority spin.", "The remaining notes are on the crystal's structure and ground state.", "DFT often gives a metal weak moments that the real one lacks, so this one's may not be real."]}, "run_times": {"this_property": ["r²SCAN single point with band energies (5 atoms, 1,458 k-points, bands at 115 k-points, spin-polarised): 21 s on 4 vCPUs (AMD EPYC).", "r²SCAN single point with band energies, 2 runs (5 atoms, 1,458 k-points, spin-polarised): 11 s (bands at 273 k-points) and 13 s (bands at 320 k-points) on 16 vCPUs (AMD EPYC).", "BoltzTraP2, band interpolation and Boltzmann transport, 2 runs (5 atoms, 10 bands): 9 s (273 irreducible k-points) and 10 s (115 irreducible k-points) on 4 vCPUs (AMD EPYC).", "Together these used 9.1 vCPU-minutes."]}}